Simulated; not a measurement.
{"formula": "Mg4IrPtSn2", "space_group": "P-6m2", "property": "electron–phonon coupling and superconductivity", "method": {"name": "An attempt at harmonic phonons and their coupling to the electrons by linear response in PBEsol, with spin–orbit coupling", "program": "dft", "known_error": "In our tests on 11 heavy superconductors it gave 0.4 to 3.4 times the measured transition temperatures, and typically 0.8 times."}, "notes": ["The second relaxation has no spin–orbit coupling.", "It's in PBEsol since we don't run r²SCAN's linear response with spin–orbit coupling."], "structure": {"cell": {"a": 4.565, "c": 8.573}, "sites": [["Mg", "2g", 0, 0, 0.3217], ["Mg", "2h", "1/3", "2/3", 0.169], ["Ir", "1a", 0, 0, 0], ["Pt", "1d", "1/3", "2/3", 0.5], ["Sn", "1e", "2/3", "1/3", 0], ["Sn", "1f", "2/3", "1/3", 0.5]], "relaxed_in": "r²SCAN", "starting_structure": "a calculated one from the Open Quantum Materials Database"}, "values": {"electron_phonon_coupling_lambda": null, "superconducting_temperature_K": null}, "ground_state": {"method": "r²SCAN", "program": "dft", "energy_above_hull_meV_per_atom": 0, "magnetic_order": "none"}, "notes_on_the_results": {"notes": ["No value is given. In PBEsol it has an imaginary harmonic phonon, of 4.4i meV at q = (0.33, 0.33, 0) in the reciprocal axes of the cell that is given. The crystal may distort, or be held by its atoms' own motion, or the functional may be wrong. A mode this small can also come from too few k-points. In that phonon, Mg has 69% of the atoms' mean square displacement and Sn 31%. That displacement is 69% in the plane of a and b and 31% along c. Of the mean square motion between Mg and its nearest neighbours (Mg, Ir, Sn and Pt), 5% is along the bonds and the rest across them. For the linear response, the crystal was first relaxed again in PBEsol, where its volume is 0.9% smaller."]}, "run_times": {"this_property": ["PBEsol single point, 2 runs (8 atoms): 7 s (75 k-points) and 18 s (726 k-points) on 4 vCPUs (Intel Xeon).", "PBEsol relaxation, 2 runs (8 atoms, 5 steps): 12 s (320 k-points) and 27 s (726 k-points) on 4 vCPUs (Intel Xeon).", "PBEsol+SOC DFPT electron–phonon coupling with its ground state, Boltzmann resistivity and Eliashberg equations, stopped early after an imaginary phonon (8 atoms, 144 k-points, 18-point q-mesh): 5.5 min on 60 vCPUs (Intel Xeon).", "Together these used 5.6 vCPU-hours."]}}